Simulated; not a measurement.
{"formula": "SrCuScSe2S", "space_group": "Cmcm", "property": "elastic stiffness", "method": {"name": "r²SCAN, from the stresses under strains of about 1% with the atoms relaxed, at 0 K", "program": "dft", "known_error": "In our tests of r²SCAN on semiconductors and insulators without moments, the bulk modulus was typically 6% from the measured one (167 crystals), and the shear modulus 4%, mostly too high (57)."}, "notes": ["The constants are the independent ones, in Voigt's notation, with x along a and y in the plane of a and b.", "The first three moduli are a polycrystal's, as Hill's means of Reuss's and Voigt's bounds, and they give the sound speeds and the Debye temperature. The hydrostatic bulk modulus is a single crystal's, in the limit of zero pressure. The minimum conductivity is Cahill's estimate of what vibrations alone would carry in the same solid fully disordered, at high temperature, and isn't the crystal's.", "An elastically stable crystal can still have unstable vibrations.", "The remaining notes are on the crystal's structure and ground state.", "r²SCAN puts Cu's and Ag's filled d levels too high, so such a compound's gap is typically 0.6 to 1.1 eV too narrow, and can close."], "structure": {"cell": {"a": 3.935, "b": 13.292, "c": 9.914}, "sites": [["Sr", "4c", 0, 0.2606, 0.25], ["Cu", "4c", 0, 0.5253, 0.25], ["Sc", "4a", 0, 0, 0], ["Se", "8f", 0, 0.3635, 0.5564], ["S", "4c", 0, 0.9319, 0.25]], "relaxed_in": "r²SCAN", "starting_structure": "a calculated one from the Open Quantum Materials Database"}, "values": {"bulk_modulus_GPa": 62.7, "shear_modulus_GPa": 38.1, "young_modulus_GPa": 94.9, "poisson_ratio": 0.25, "elastically_stable": true, "elastic_constants_GPa": {"C11": 134, "C12": 36.5, "C13": 30.1, "C22": 98.3, "C23": 37.8, "C33": 126, "C44": 27.5, "C55": 36.9, "C66": 45.8}, "density_g_per_cm3": 4.95, "hydrostatic_bulk_modulus_GPa": 62.3, "bulk_modulus_bounds_GPa": [62.3, 63.0], "shear_modulus_bounds_GPa": [37.1, 39.0], "universal_anisotropy_index": 0.25, "bulk_over_shear_modulus": 1.65, "young_moduli_along_x_y_z_GPa": [118, 81.0, 110], "linear_compressibilities_along_x_y_z_per_TPa": [4.59, 6.61, 4.85], "longitudinal_sound_speed_km_per_s": 4.79, "transverse_sound_speed_km_per_s": 2.77, "mean_sound_speed_km_per_s": 3.08, "debye_temperature_K": 329, "minimum_lattice_thermal_conductivity_W_per_m_K": 0.74}, "ground_state": {"method": "r²SCAN", "program": "dft", "energy_above_hull_meV_per_atom": 0, "magnetic_order": "none"}, "run_times": {"this_property": ["r²SCAN relaxation in a fixed cell for the elastic constants, 7 runs (12 atoms, 288 k-points): from 17 s (3 steps) to 53 s (5 steps) on 16 vCPUs (AMD EPYC), summing to 4.7 min."]}}